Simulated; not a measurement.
{"formula": "TmPtIn", "space_group": "P-62m", "property": "relaxed structure and formation energy", "method": {"name": "r²SCAN", "program": "our DFT code", "known_error": "On compounds of trivalent lanthanides with 4f in the core in our tests, it missed measured volumes by 1.5% and five formation enthalpies by 0.1 eV per atom on average. Its competing phases and elements may have used one too. Put on one zero, their energies agreed within 0.13 meV per atom in nine of ten, but about one magnetic run in fifty ended in another state."}, "notes": ["A learned potential took the relaxation's first steps, and DFT finished it. No distortion of lower symmetry was looked for, except any that an order of spins or orbitals brings, so the crystal may be unstable against one.", "The values with spin–orbit coupling rest on a further run, with no atom moved. All the others leave it out. In our tests on six compounds, our DFT code and VASP differed by 0.01 eV per atom on average in the coupling's effect on the formation energy. The coupling's change in the states at the Fermi level is from a coarse mesh of k-points, which in our tests left it up to 0.06 per eV per atom off.", "The hull is built from a list of measured and predicted phases of these elements, in the same method. Most of those were relaxed by a learned potential and then loosely by DFT, which in a few left the potential's cell as it was.", "The states at the Fermi level are averaged over about 0.1 eV.", "A label such as Pt1 counts that element's sites, in the structure's order.", "The formation energy is relative to hcp Tm (taken without spin, though weak 5d moments would lower it by about 25 meV per atom), fcc Pt and tetragonal In.", "Tm is calculated as trivalent, with its 4f electrons held in the core, so their moment and levels are left out. Its PAW file is pslibrary's, regenerated with an added f projector that was set by agreement with VASP.", "Holding 4f in the core leaves false steps in formation energy from one lanthanide to the next. The energy above the hull mostly cancels these steps. A frozen 4f shell overstates the lanthanides' contraction. In our r²SCAN tests against measured cells, insulators' volumes were typically 2% too large with Pr or Nd and 1 to 2% too small with Dy to Tm, against 0.5% too large with Y, La or Lu.", "Its values with spin–orbit coupling are our DFT code's without it, plus the changes that VASP finds in r²SCAN, since our DFT code can't add it with our PAW files that hold 4f electrons in the core."], "caution": "Some of these results are doubtful; see the notes after them.", "values": {"formation_energy_eV_per_atom": -1.144, "energy_above_hull_meV_per_atom": 0, "band_gap_eV": 0.0, "states_at_fermi_level_per_eV_per_atom": 0.73, "unenhanced_sommerfeld_coefficient_mJ_per_K2_per_mol_of_atoms": 1.71, "density_g_per_cm3": 12.65, "volume_Å3_per_atom": 20.95, "magnetic_order_without_4f_moments": "none", "formation_energy_with_spin_orbit_eV_per_atom": -1.131, "band_gap_with_spin_orbit_eV": 0.0, "states_at_fermi_level_with_spin_orbit_per_eV_per_atom": 0.67, "dimensions_of_bonding": 3, "is_polar": false, "nearest_neighbours_Å": {"Pt–In": 2.75, "Tm–Pt": 2.98}, "neighbours": {"Tm": "5 Pt (4 at 2.98 and 1 at 3.07 Å) and 6 In (2 at 3.15 and 4 at 3.30 Å)", "Pt1": "6 In at 2.75 Å and 3 Tm at 3.07 Å", "Pt2": "3 In at 2.84 Å and 6 Tm at 2.98 Å", "In": "4 Pt (2 at 2.75 and 2 at 2.84 Å) and 6 Tm (2 at 3.15 and 4 at 3.30 Å)"}, "shortest_distances_of_other_pairs_Å": {"In–In": 3.45, "Tm–Tm": 3.79, "Pt–Pt": 3.79}, "lowest_mixture_of_other_formulas": [{"formula": "Tm2Pt2In", "space_group": "P4/mbm", "share_of_atoms": 0.556, "formation_energy_eV_per_atom": -1.248, "structure_is_by_analogy": true}, {"formula": "Tm3Pt2In4", "space_group": "P-6", "share_of_atoms": 0.333, "formation_energy_eV_per_atom": -0.97, "structure_is_by_analogy": true}, {"formula": "PtIn2", "space_group": "Fm-3m", "share_of_atoms": 0.111, "formation_energy_eV_per_atom": -0.608, "structure_is_from": "the Materials Project"}], "energy_above_that_mixture_meV_per_atom": -60}, "structure": {"cell": {"a": 7.583, "c": 3.786}, "sites": [["Tm", "3f", 0.4051, 0, 0], ["Pt", "1a", 0, 0, 0], ["Pt", "2d", "1/3", "2/3", 0.5], ["In", "3g", 0.7376, 0, 0.5]], "relaxed_in": "r²SCAN", "before_relaxation": {"source": "a calculated one from the Materials Project", "space_group": "P-62m", "cell": {"a": 7.589, "c": 3.792}, "sites": [["Tm", "3f", 0.4048, 0, 0], ["Pt", "1a", 0, 0, 0], ["Pt", "2d", "1/3", "2/3", 0.5], ["In", "3g", 0.7371, 0, 0.5]]}}, "measured": ["The measured magnetic order is antiferromagnetic, in a non-collinear triangular pattern, at 1.6 K, by neutron diffraction, on a powder (Baran et al., Journal of Magnetism and Magnetic Materials, 2010). The calculation holds the 4f electrons of Tm in the core, and so leaves out their moments.", "The measured ordered moment of its Tm atoms is 5.59 μB, the amplitude of a modulated moment, at 1.6 K, by neutron diffraction, on a powder (Baran et al., Journal of Magnetism and Magnetic Materials, 2010). The calculation holds the 4f electrons of Tm in the core, and so leaves out their moments.", "The measured Néel temperature is 3.5 K, by specific heat and neutron diffraction, on a polycrystal (Baran et al., Journal of Magnetism and Magnetic Materials, 2010). The calculation holds the 4f electrons of Tm in the core, and so leaves out their moments.", "Another published value of the Néel temperature is 3 ± 0.5 K, by specific heat, on a single crystal (Morosan et al., arXiv:cond-mat/0502131, 2005). The calculation holds the 4f electrons of Tm in the core, and so leaves out their moments.", "The measured direction of the moments is in the basal plane, along [100], [110] and [010], at 1.6 K, by neutron diffraction, on a powder (Baran et al., Journal of Magnetism and Magnetic Materials, 2010). The calculation holds the 4f electrons of Tm in the core, and so leaves out their moments.", "The measured Weiss temperature is −2.5 ± 0.5 K, from the magnetic susceptibility, on a single crystal (Morosan et al., arXiv:cond-mat/0502131, 2005). The calculation holds the 4f electrons of Tm in the core, and so leaves out their moments.", "The measured effective moment of the f ion is 7.65 μB, from the magnetic susceptibility, on a polycrystal (quoted by Kaczorowski and Szytuła, Acta Physica Polonica A, 2015).", "A real order can be non-collinear, or repeat over a longer distance than any of the few arrangements that are calculated.", "An ordered moment that is measured by neutrons includes the orbital part, and in an antiferromagnet is lowered by zero-point fluctuations of the spins, while a calculated one is the spin within a sphere."], "notes_on_the_results": {"notes": ["Learned potentials relaxed some other structures of this formula and put them higher, and DFT didn't calculate them, so one may still be lower. The nearest is in space group Pnma, and is estimated to lie about 20 meV per atom higher.", "The relaxed crystal is itself among the listed phases, one from the Materials Project, and the Materials Project or the COD lists a sample in its space group.", "No lower state came from starting with parallel or opposed spins."]}, "run_times": {"relaxation_and_ground_state": ["Our DFT code, r²SCAN single point, 11 runs: from 11 s (9 atoms, 225 k-points, light settings) to 43 s (18 atoms, 5×5×5 k-mesh, spin-polarised, light settings) on 4 vCPUs (AMD EPYC), summing to 3.9 min.", "Our DFT code, r²SCAN single point, 3 runs (18 atoms, spin-polarised, light settings): from 20 s (5×5×5 k-mesh) to 32 s (180 k-points) on 16 vCPUs (AMD EPYC), summing to 82 s.", "Our DFT code, r²SCAN relaxation (9 atoms, 250 k-points, 8 steps): 38 s on 4 vCPUs (AMD EPYC).", "Our DFT code, r²SCAN relaxation (9 atoms, 637 k-points, 5 steps): 15 s on 16 vCPUs (AMD EPYC).", "Our DFT code, r²SCAN single point with band energies (9 atoms, 297 k-points, bands at 128 k-points): 15 s on 16 vCPUs (AMD EPYC)."]}}